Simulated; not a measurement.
{"formula": "Fr2OsBrClF4", "space_group": "Fmm2", "property": "a calculation that gave no result", "of": {"calculation": "magnetocrystalline anisotropy", "settings": {"functional": "r2SCAN", "self-consistent": false}}, "method": {"name": "magnetocrystalline anisotropy, for the crystal as relaxed in r²SCAN", "program": "dft"}, "notes": ["The remaining notes are on the crystal's structure and ground state.", "Nearly all the compounds of Fr from which the hull is built are copies of like elements' compounds, so a missing competing phase is likelier than usual.", "The magnetic orders were compared without spin–orbit coupling, which is strong on Os, and can change which is lowest.", "r²SCAN can choose the wrong magnetic order, or give one to a crystal that really has none."], "caution": "The crystal's structure or ground state is in some doubt; see the notes after the results.", "structure": {"cell": {"a": 9.924, "b": 10.704, "c": 8.615}, "sites": [["Fr", "8b", 0.25, 0.25, 0], ["Os", "4a", 0, 0, 0.2403], ["Br", "4a", 0, 0, 0.9504], ["Cl", "4a", 0, 0, 0.513], ["F", "8c", 0, 0.1854, 0.2418], ["F", "8d", 0.1929, 0, 0.2407]], "relaxed_in": "r²SCAN", "starting_structure": "a guess, made by putting other elements into another crystal's structure, with its cell estimated from like compounds, by learned potentials and a fit to DFT's volumes"}, "ground_state": {"method": "r²SCAN", "program": "dft", "energy_above_hull_meV_per_atom": 19, "magnetic_order": "antiferromagnetic"}, "notes_on_the_results": {"notes": ["The anisotropy is not settled, since the spins' response to spin–orbit coupling could not be solved in second variation. Self-consistent runs, which don't need that response, weren't made.", "The remaining notes are on the crystal's structure and ground state.", "The crystal's relaxation began in space group I4mm with 9 atoms in the primitive cell, and didn't keep that symmetry.", "Without a U, the gap in r²SCAN of a compound with moments on an open d shell can be several times too narrow.", "By the formula's charges, its Os has four 5d electrons, and in an octahedron spin–orbit coupling usually leaves such an ion with no moment (J = 0). So the real crystal may well have no moments on Os, and no order of them. In our tests K₂OsBr₆ and Ba₂YIrO₆ kept their moments even with the coupling, though both are really non-magnetic (Warzanowski et al., doi:10.1103/PhysRevB.108.125120, 2023; and Hammerath et al., arXiv:1707.06027, 2017)."]}, "run_times": {"this_calculation": ["r²SCAN single point with force-theorem magnetic anisotropy, stopped by an error (18 atoms, 32 k-points, spin-polarised): 2.1 min on 16 vCPUs (Intel Xeon).", "r²SCAN single point (18 atoms, 32 k-points, spin-polarised): 2.3 min on 4 vCPUs (Intel Xeon).", "pymatgen, Ewald sums of magnetic dipoles: 1 s on 4 vCPUs (Intel Xeon).", "Together these used 44 vCPU-minutes."]}}